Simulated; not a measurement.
{"formula": "YSc2S2", "space_group": "R-3m", "property": "magnetic ground state among collinear orders", "method": {"name": "r²SCAN", "program": "dft", "known_error": "On metals with no moment on V to Ni or in an f shell in our tests, it told rightly whether a magnet has a net moment or is an antiferromagnet in 4 of 7, gave moments to 7 of 18 that have no magnetic order, and made weak magnets' moments several times too large. Its competing phases and elements may have used any of our builds. Put on one zero, their energies agreed within 0.13 meV per atom in nine of ten, but about one magnetic run in fifty ended in another state."}, "notes": ["The moments are spins alone, and a site's is that within a sphere whose radius is about 0.4 of its atom's shortest bond."], "caution": "Some of these results are doubtful; see the notes after them.", "values": {"magnetic_order": "ferromagnetic", "kind_of_order_is_decided_in_this_method": false, "net_moment_μB_per_formula_unit": 0.76, "magnetisation_T": 0.084, "site_moments_μB": {"Sc": 0.18}, "spin_polarisation_at_fermi_level_percent": -48, "list_of_orders": [{"order": "parallel spins (0.1 μB on Sc)", "energy_meV_per_magnetic_atom": 0}, {"order": "no moments", "energy_meV_per_magnetic_atom": 0.4}]}, "structure": {"cell": {"a": 3.683, "c": 26.965}, "sites": [["Y", "3a", 0, 0, 0], ["Sc", "6c", 0, 0, 0.2145], ["S", "6c", 0, 0, 0.3967]], "relaxed_in": "r²SCAN", "starting_structure": "a calculated one from the Alexandria database"}, "ground_state": {"method": "r²SCAN", "program": "dft", "energy_above_hull_meV_per_atom": 38}, "notes_on_the_results": {"notes": ["By their coarse meshes of k-points, the list's energies can be several meV off.", "The polarisation is averaged over about 0.1 eV, and is negative since it favours the minority spin.", "The magnetic order is undecided, since the lowest states are too close to rank with confidence. One of them has no moments, and the values are for another. DFT often gives a metal weak moments that the real one lacks, so this one's may not be real.", "This is the lowest state found from eight collinear starts. The list's distances and energies, per Sc, are from rougher runs with fewer k-points, on the structure relaxed from parallel spins. With the two compared states relaxed and with the full k-points, the best other state lies 2.4 meV per Sc higher."]}}